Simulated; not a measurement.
{"formula": "Ba4Mg3Ga2", "space_group": "C2/m", "property": "electric field gradients and quadrupole couplings", "method": {"name": "r²SCAN", "program": "dft", "known_error": "In our tests on 74 crystals, none a known magnet or with a U, 83 quadrupole couplings lay typically 10% from the measured ones, but small ones can be far off, and in four salts with nearly degenerate d orbitals Fe's Mössbauer splittings were mostly 1.6 to 3 times too large."}, "notes": ["The gradients are for atoms at rest. Vzz is the tensor's principal value of largest size. A coupling is the size of eQVzz/h, for the isotope's tabulated quadrupole moment Q (Stone, IAEA, INDC(NDS)-0833, 2021). A site's number counts its element's sites in the structure's order."], "caution": "Some of these results are doubtful; see the notes after them.", "values": {"sites": {"Ba1": {"Vzz_1e21_V_per_m2": 11.9, "asymmetry": 0.1, "isotope": "137Ba", "quadrupole_coupling_size_MHz": 68.0, "highest_NQR_line_MHz": 34.0}, "Ba2": {"Vzz_1e21_V_per_m2": 6.53, "asymmetry": 0.34, "isotope": "137Ba", "quadrupole_coupling_size_MHz": 37.3, "highest_NQR_line_MHz": 19.0}, "Mg1": {"Vzz_1e21_V_per_m2": 1.27, "asymmetry": 0.12, "isotope": "25Mg", "quadrupole_coupling_size_MHz": 6.11, "highest_NQR_line_MHz": 1.83}, "Mg2": {"Vzz_1e21_V_per_m2": -0.59, "asymmetry": 0.4, "isotope": "25Mg", "quadrupole_coupling_size_MHz": 2.83, "highest_NQR_line_MHz": 0.825}, "Ga": {"Vzz_1e21_V_per_m2": 5.86, "asymmetry": 0.36, "Vzz_axis": "at 75° to its shortest bond (to Mg)", "isotope": "69Ga", "quadrupole_coupling_size_MHz": 24.2, "highest_NQR_line_MHz": 12.4}}}, "structure": {"cell": {"a": 17.965, "b": 4.764, "c": 8.009, "beta": 107.06}, "sites": [["Ba", "4i", 0.2304, 0, 0.1881], ["Ba", "4i", 0.4191, 0, 0.633], ["Mg", "2a", 0, 0, 0], ["Mg", "4i", 0.0861, 0, 0.7282], ["Ga", "4i", 0.4026, 0, 0.0544]], "relaxed_in": "r²SCAN", "starting_structure": "a calculated one from the Alexandria database"}, "ground_state": {"method": "r²SCAN", "program": "dft", "energy_above_hull_meV_per_atom": 69, "magnetic_order": "ferromagnetic", "kind_of_order_is_decided_in_this_method": false}, "notes_on_the_results": {"notes": ["The run for the nuclei lost most of the crystal's weak moments, so its values aren't those of the magnetic state.", "By Löwdin's projections, Ga's p orbital along the axis of Vzz holds 0.79 electrons, and the two across it 1.02 each on average. These counts move charge from anions to cations, so they compare only between sites with like neighbours, and to about 0.03 electron. In our tests such counts followed large changes of a gradient, but not always those of about 10%.", "At Ba1, Ba2, Mg1 and Mg2, a coarser mesh of k-points may change the gradient by up to a quarter, or by 0.04 × 10²¹ V/m² where it is small.", "The remaining notes are on the crystal's structure and ground state.", "The magnetic order is undecided, since no order with opposed spins was tried. DFT often gives a metal weak moments that the real one lacks, so this one's may not be real."]}, "run_times": {"this_property": ["r²SCAN single point with electric field gradients, 2 runs (9 atoms, spin-polarised): 3.8 min (640 k-points) and 5.8 min (1,296 k-points) on 16 vCPUs (AMD EPYC).", "r²SCAN single point, 2 runs (9 atoms, 288 k-points, spin-polarised): 80 s to 1.8 min each on 16 vCPUs (AMD EPYC).", "Together these used 3.4 vCPU-hours."]}}